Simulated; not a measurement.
{"formula": "RbNaRu2O8", "space_group": "P2/c", "property": "Bader charges", "method": {"name": "r²SCAN, with Bader's analysis of the density", "program": "our DFT code", "known_error": "In our tests on over 100 crystals, our DFT code's and VASP's mean charges of an element differed by 0.01 e in the median, and by about 0.3 e at most, in perchlorates, where our DFT code's match a calculation with all the electrons."}, "notes": ["A Bader charge is not an oxidation state: in a salt it's usually smaller, and in an alloy it also counts how the atoms share the space.", "Our own script averages the atoms' charges, and gives any maximum of the density on a bond between two like atoms of a non-metal or metalloid to those atoms.", "The remaining notes are on the crystal's structure and ground state.", "r²SCAN can choose the wrong magnetic order, or give one to a crystal that really has none."], "caution": "The crystal's structure or ground state is in some doubt; see the notes after the results.", "values": {"mean_charges_e": {"Rb": 0.92, "Na": 0.91, "Ru": 2.26, "O": -0.79}, "mean_basin_volumes_Å3": {"Rb": 26.2, "Na": 8.9, "Ru": 11.7, "O": 17.4}}, "structure": {"cell": {"a": 7.194, "b": 5.806, "c": 10.332, "beta": 113.3}, "sites": [["Rb", "2e", 0, 0.227, 0.25], ["Na", "2f", 0.5, 0.7552, 0.25], ["Ru", "4g", 0.3202, 0.2679, 0.0296], ["O", "4g", 0.2311, 0.4984, 0.0929], ["O", "4g", 0.2318, 0.2351, 0.8498], ["O", "4g", 0.2563, 0.0218, 0.0972], ["O", "4g", 0.4197, 0.2924, 0.4052]], "relaxed_in": "r²SCAN", "starting_structure": "a calculated one from the Alexandria database"}, "ground_state": {"method": "r²SCAN", "program": "our DFT code", "energy_above_hull_meV_per_atom": 33, "magnetic_order": "antiferromagnetic"}, "notes_on_the_results": {"notes": ["The remaining notes are on the crystal's structure and ground state.", "The crystal's relaxation began in space group C2/m with 12 atoms in the primitive cell, and didn't keep that symmetry.", "Against the structure on which the magnetic orders were first compared, the lowest one's relaxation strains the crystal by up to 4.2% and shifts atoms by up to 0.34 Å.", "Without a U, the gap in r²SCAN of a compound with moments on an open d shell can be several times too narrow.", "The ground state leaves out spin–orbit coupling, which is strong on Ru, and can change or remove the moments, and with them the order and any gap."]}, "run_times": {"this_property": ["Our DFT code, r²SCAN single point with Bader charges (48 atoms, 144 k-points, spin-polarised): 7.9 min on 16 vCPUs (Intel Xeon)."]}}